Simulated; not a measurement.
{"formula": "HfZrSi2O8", "space_group": "I-4m2", "property": "dielectric response", "method": {"name": "r²SCAN perturbation theory, at 0 K", "program": "dft", "known_error": "In our tests against measurements, in r²SCAN, electronic permittivities under 5, in transition metals' compounds, were typically 10% off (4 crystals), and static ones under 20 were 4% off (85, mostly measured at room temperature)."}, "notes": ["The indices and the reflectance, at normal incidence, hold well below the gap and above the vibrations, and the polarisability is by Clausius and Mossotti's relation. A single permittivity is a mean over directions, and the single index and the reflectance follow from the mean electronic permittivity. The principal indices are listed lowest first, and the birefringence is their spread.", "Tensors have x along a and y in the plane of a and b, and a Born tensor is that of the atom at its site's listed position, with a row for each direction of the field. An element's sites are numbered in the structure's order.", "The listed frequencies are harmonic, at Γ and transverse, with each degenerate set given once. Stability away from Γ wasn't calculated.", "The static permittivity is for a cell that keeps its shape, so it leaves out any part from a piezoelectric strain.", "The values leave out spin–orbit coupling.", "The remaining notes are on the crystal's structure and ground state.", "The gap in r²SCAN is typically 20 to 30% too narrow, by our tests."], "values": {"static_permittivity": 12.0, "electronic_permittivity": 3.79, "ionic_permittivity": 8.2, "refractive_index": 1.95, "principal_refractive_indices": [1.93, 1.93, 1.982], "birefringence": 0.052, "reflectance_below_the_gap": 0.103, "electronic_polarisability_Å3_per_formula_unit": 15.0, "static_permittivity_tensor": [[12.1, 0, 0], [0, 12.1, 0], [0, 0, 11.7]], "electronic_permittivity_tensor": [[3.72, 0, 0], [0, 3.72, 0], [0, 0, 3.93]], "born_charges_e": [{"site": "Hf", "mean": 5.1, "tensor": [[5.33, 0, 0], [0, 5.33, 0], [0, 0, 4.64]]}, {"site": "Zr", "mean": 5.14, "tensor": [[5.36, 0, 0], [0, 5.36, 0], [0, 0, 4.7]]}, {"site": "Si1", "mean": 3.62, "tensor": [[3.26, 0, 0], [0, 3.26, 0], [0, 0, 4.34]]}, {"site": "Si2", "mean": 3.55, "tensor": [[3.15, 0, 0], [0, 3.15, 0], [0, 0, 4.35]]}, {"site": "O1", "mean": -2.19, "tensor": [[-3.16, 0, -0.36], [0, -1.17, 0], [-0.19, 0, -2.24]]}, {"site": "O2", "mean": -2.16, "tensor": [[-3.05, 0, -0.32], [0, -1.16, 0], [-0.18, 0, -2.27]]}], "infrared_active_frequencies_cm-1": [179, 185, 209, 262, 313, 347, 376, 392, 429, 544, 599, 636, 872, 929, 983, 1018], "permittivity_that_each_adds": [0.07, 0.29, 0.09, 3.73, 2.06, 0.14, 0.36, 0.02, 0.14, 0.0, 0.17, 0.0, 0.84, 0.0, 0.28, 0.0], "other_optical_frequencies_cm-1": [141, 256, 267, 410, 439, 566, 945, 975], "highest_polar_longitudinal_frequency_cm-1": 1105}, "measured": ["Measured on HfZr(SiO4)2 (alloy, I41/amd): highest zone-centre phonon 1014 cm⁻¹ (Raman spectroscopy)."], "structure": {"cell": {"a": 6.603, "c": 5.98}, "sites": [["Hf", "2a", 0, 0, 0], ["Zr", "2c", 0, 0.5, 0.25], ["Si", "2b", 0, 0, 0.5], ["Si", "2d", 0, 0.5, 0.75], ["O", "8i", 0.1836, 0, 0.6804], ["O", "8i", 0.315, 0, 0.0712]], "relaxed_in": "r²SCAN", "starting_structure": "a calculated one from the Alexandria database"}, "ground_state": {"method": "r²SCAN", "program": "dft", "energy_above_hull_meV_per_atom": 0, "magnetic_order": "none"}, "notes_on_the_results": {"notes": ["Of the 8.20 that the ions add to the mean permittivity, 3.73 comes from the vibration at 262 cm⁻¹ (kinetic energy 48% O, 32% Zr and 11% Si), 2.06 from that at 313 cm⁻¹ (56% O and 32% Zr) and 0.84 from that at 872 cm⁻¹ (62% O and 38% Si). The lowest vibration that adds 0.1 or more is at 185 cm⁻¹ (42% Hf, 26% Zr, 16% O and 16% Si), and adds 0.29. The polar vibrations' mean frequency, weighted by what each adds and taken over inverse squares, is 297 cm⁻¹.", "The lowest optical vibration's kinetic energy is 100% O, and the highest one's 65% O and 35% Si."]}, "run_times": {"this_property": ["r²SCAN DFPT Γ-point phonons, permittivity and Born charges with their ground state (12 atoms, 4×4×4 k-mesh, further k-points of its own for the field's response): 17 s on 16 vCPUs (AMD EPYC)."]}}